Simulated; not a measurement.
{"formula": "LaCo3Ge2", "space_group": "P6_3/mmc", "property": "magnetic ground state among collinear orders", "method": {"name": "r²SCAN", "program": "dft", "known_error": "On metals of V to Ni other than oxides and halides in our tests, it told rightly whether a magnet has a net moment or is an antiferromagnet in 82 of 96, made strong magnets' net moments 14% too large on average, and gave moments to 13 of 22 that have no magnetic order. Its competing phases and elements may have used any of our builds. Put on one zero, their energies agreed within 0.13 meV per atom in nine of ten, but about one magnetic run in fifty ended in another state."}, "notes": ["The moments are spins alone, and a site's is that within a sphere whose radius is about 0.4 of its atom's shortest bond.", "A label such as Co1 counts that element's sites, in the structure's order.", "r²SCAN puts the magnetic metals Cr, Fe and Co too low in energy beside many of their compounds, so one that has been made can seem unstable, most of all where that element is among its competing phases.", "Plain r²SCAN's moments in the antiferromagnetic metals that we tested were about right where the measured ones are large, but 1 to 2 μB too high where those are about 2 μB or less. Plain r²SCAN also gives moments, small or large, to many metals that have no magnetic order."], "caution": "Some of these results are doubtful; see the notes after them.", "structure": {"cell": {"a": 4.039, "c": 14.107}, "sites": [["La", "2b", 0, 0, 0.25], ["Co", "2a", 0, 0, 0], ["Co", "4f", "1/3", "2/3", 0.0603], ["Ge", "4f", "1/3", "2/3", 0.6074]], "relaxed_in": "r²SCAN", "starting_structure": "a calculated one from the Alexandria database"}, "values": {"magnetic_order": "antiferromagnetic", "kind_of_order_is_decided_in_this_method": false, "net_moment_μB_per_formula_unit": 0.0, "site_moments_μB": {"Co1": [2.09, -2.09], "Co2": [1.35, -1.35]}, "list_of_orders": [{"order": "the ground state's order (spins opposed in none of the Co1–Co2 pairs at 2.47 Å and all of the Co2–Co2 pairs at 5.40 Å)", "energy_meV_per_magnetic_atom": -0.2}, {"order": "parallel spins", "energy_meV_per_magnetic_atom": 0}, {"order": "spins opposed in 1/6 of the Co1–Co2 pairs at 2.47 Å and none of the Co2–Co2 pairs at 5.40 Å", "energy_meV_per_magnetic_atom": 15.8}]}, "ground_state": {"method": "r²SCAN", "program": "dft", "energy_above_hull_meV_per_atom": 65}, "notes_on_the_results": {"notes": ["By their coarse meshes of k-points, the list's energies can be several meV off.", "The magnetic order is undecided, since the lowest states are too close to rank with confidence. One of them has a net moment of 4.3 μB per formula unit, and the values are for another. Spins are parallel out to 4.96 Å, and opposed in all of the Co2–Co2 pairs at 5.35 Å and in none of the Co1–Co2 pairs at 6.23 Å.", "This is the lowest state found from 23 collinear starts. The list's distances and energies, per Co, are from rougher runs with fewer k-points, on the structure relaxed from parallel spins. With the two compared states relaxed and with the full k-points, this state lies 1.3 meV per Co below parallel spins. The list leaves out further states, from +40 up."]}}